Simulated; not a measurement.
{"formula": "Y2MoO3(SeO3)3", "space_group": "P-1", "property": "point defect", "of": {"defect": "Y on Mo's site"}, "method": {"name": "HSE06 supercell at one k-point, with the atoms held where r²SCAN left them after a search in PBEsol, and corrected for its size", "program": "VASP 6.6.1, with our DFT code for the band gap and the permittivities, and pydefect 0.10.1 for the correction"}, "notes": ["Charges from +3 to −3 were calculated, in a supercell of 108 atoms whose images lie 9.9 Å apart. There, at one mean-value k-point, away from Γ, VASP relaxed 26 defect structures with PBEsol, and then, with r²SCAN, the best at each charge that the defect held. A relaxation stops, often at its first step in the second functional, once it is predicted to gain under 4 meV more in the first or 8 meV in the second, and that gain is counted. One that runs out of steps may have up to 50 meV left. The size correction (after Kumagai and Oba) uses a static permittivity of 9.2 to 13.0 by axis.", "This Y has no valence electron left to give once the defect's charge is −3, so at −1 the further holes are on the host's atoms. Only the nearest neighbours are listed, so longer bonds may be left out.", "In such a compound of Mo, HSE06's gap may be too wide as well as too narrow, and the levels' depths err with it.", "The remaining notes are on the crystal's structure and ground state.", "In a wide-gap oxide of Ti, V, Nb, Ta, Mo or W, the gap in r²SCAN is typically 0 to 15% below the measured edge of absorption, by our tests."], "caution": "Some of these results are doubtful; see the notes after them.", "structure": {"cell": {"a": 6.513, "b": 7.086, "c": 10.783, "alpha": 84.84, "beta": 73.19, "gamma": 86.46}, "sites": [["Y", "2i", 0.2027, 0.1825, 0.1686], ["Y", "2i", 0.2676, 0.3608, 0.4909], ["Mo", "2i", 0.2782, 0.1077, 0.7946], ["Se", "2i", 0.2026, 0.6604, 0.2167], ["Se", "2i", 0.2123, 0.8599, 0.5064], ["Se", "2i", 0.3424, 0.6368, 0.8578], ["O", "2i", 0.0402, 0.1916, 0.393], ["O", "2i", 0.0593, 0.8723, 0.1959], ["O", "2i", 0.0816, 0.6001, 0.3816], ["O", "2i", 0.1, 0.4996, 0.149], ["O", "2i", 0.1775, 0.8287, 0.8208], ["O", "2i", 0.2133, 0.1665, 0.9549], ["O", "2i", 0.2817, 0.0381, 0.5831], ["O", "2i", 0.3062, 0.3255, 0.7011], ["O", "2i", 0.3585, 0.662, 0.5403], ["O", "2i", 0.4269, 0.3453, 0.2706], ["O", "2i", 0.4499, 0.7282, 0.9617], ["O", "2i", 0.4533, 0.9752, 0.2323]], "relaxed_in": "r²SCAN", "starting_structure": "a measured one from the Crystallography Open Database"}, "values": {"host_band_gap_eV": 4.18, "stable_charges": [2, -1, -3], "transition_levels": [{"charges": "+2/-1", "above_valence_band_eV": 1.75, "below_conduction_band_eV": 2.43}, {"charges": "-1/-3", "above_valence_band_eV": 3.02, "below_conduction_band_eV": 1.16}]}, "ground_state": {"method": "r²SCAN", "program": "our DFT code", "energy_above_hull_meV_per_atom": 0, "magnetic_order": "none"}, "notes_on_the_results": {"notes": ["VASP then ran HSE06 on seven of the defect's structures and on the perfect cell, with the atoms held. Those are the states that were stable in r²SCAN or might become so, and the hybrid hasn't tested any other charge. The valence-band top is the perfect cell's highest level, moved by r²SCAN's step from its k-point to the true top, and the gap of 4.2 eV is HSE06's by our DFT code.", "As the Fermi level rises through the gap, the defect's charge goes from +2 to −1, then −3. (+2/−1) lies 1.75 eV above the valence-band top and 2.43 eV below the conduction-band bottom. It takes more than one electron at once (negative U), and there the charge +1 lies 0.69 eV higher and 0 lies 0.36 eV higher. (−1/−3) lies 3.02 eV above the valence-band top and 1.16 eV below the conduction-band bottom. It takes more than one electron at once (negative U), and there the charge −2 lies 0.36 eV higher.", "Counting from the valence-band top, the study from r²SCAN's energies, in the same gap, has (+2/−1) at 1.61 eV; (−1/−3) at 2.85 eV.", "At a charge of −3, it has 5 O at 2.05 to 2.39 Å, where Mo had 5 O at 1.74 to 2.17 Å. At a charge of −1, it has 5 O at 2.03 to 2.48 Å, where Mo had 6 O at 1.74 to 2.37 Å (of which 1 O is now 2.50 Å away), and one O atom has moved 1.3 Å away from the defect's site. At a charge of +2, with one unpaired electron and 94% of the atoms' spin on two O, it has 7 O at 2.19 to 2.53 Å, where Mo had 6 O at 1.74 to 2.37 Å, and lies 0.3 Å off the site, and one O atom has moved 2.5 Å off its site, and two O have formed a bond of 1.36 Å.", "At a charge of +2, HSE06 leaves a force of 1.5 eV/Å, net of any in the perfect cell, on an atom, so that state might gain up to some tenths of an eV by relaxing.", "At a charge of −3 at least one starting structure didn't settle, or rearranged the whole cell, and is left out."], "on_the_method": {"known_error": "This sort of defect wasn't checked systematically, but donors' levels deeper than 0.1 eV were 0.3 eV from measured ones on average, and anion vacancies' 0.5 eV."}}, "run_times": {"this_property": ["Our DFT code, r²SCAN single point (36 atoms, 24 k-points): 10 s on 16 vCPUs (AMD EPYC).", "Our DFT code, HSE06 single point with band energies (36 atoms, 12 k-points, bands at 3 k-points): 4.8 min on 16 vCPUs (AMD EPYC).", "Our DFT code, r²SCAN single point with band energies (36 atoms, 48 k-points, bands at 4 k-points): 17 s on 16 vCPUs (AMD EPYC).", "Our DFT code, r²SCAN DFPT Γ-point phonons, permittivity and Born charges with their ground state (36 atoms, 24 k-points, further k-points of its own for the field's response): 2.1 min on 16 vCPUs (AMD EPYC).", "pydefect, finite-size charge corrections, 43 runs: 2 to 6 s each on 4 vCPUs, summing to 2.0 min.", "Its runs, timed or not, include those on the perfect crystal, and the semilocal search for the defect's structures."]}}